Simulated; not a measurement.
{"formula": "LiLaCl4", "space_group": "I4_1/a", "property": "effective masses", "method": {"name": "r²SCAN+rVV10 without spin–orbit coupling or phonons, as the bare bands' conductivity masses, averaged over each edge's carriers at 300 K", "program": "The DFT code and BoltzTraP2 26.3.1"}, "notes": ["A carrier's mass is the harmonic mean over directions.", "The distance to the next band is the least at one k-point, among the states within 0.1 eV of the edge.", "Values are capped at 50 mₑ. A heavier mass is only rough, and the interpolation's noise can make it far too light.", "Coordinates of k are in the reciprocal axes of the conventional cell.", "The remaining notes are on the crystal's structure and ground state.", "The gap of a halide in r²SCAN+rVV10 is typically 25 to 35% too narrow, by our tests."], "caution": "Some of these results are doubtful; see the notes after them.", "structure": {"origin_choice": 2, "cell": {"a": 6.552, "c": 13.622}, "sites": [["Li", "4a", 0, 0.25, 0.125], ["La", "4b", 0, 0.25, 0.625], ["Cl", "16f", 0.1658, 0.0231, 0.7931]], "relaxed_in": "r²SCAN+rVV10", "starting_structure": "a calculated one, made by putting other elements into a structure from the Materials Project or the Crystallography Open Database and relaxing it with the learned potential PET-OMat"}, "values": {"electron_mass_mₑ": "over 50", "electron_masses_by_direction_mₑ": {"in the ab plane": "over 50", "along c": "over 50"}, "electron_density_of_states_mass_mₑ": "over 50", "conduction_bottom_at": "near k = (0.45, 0.04, 0)", "distance_to_the_next_conduction_band_eV": 0.0, "hole_mass_mₑ": 4.6, "hole_masses_by_direction_mₑ": {"in the ab plane": 7.9, "along c": 2.5}, "hole_density_of_states_mass_mₑ": 7.5, "effective_density_of_valence_states_at_300_K_per_cm3": 5.2e+20, "valence_top_at": "Γ", "distance_to_the_next_valence_band_eV": 0.0}, "ground_state": {"method": "r²SCAN+rVV10", "program": "dft", "energy_above_hull_meV_per_atom": 23, "magnetic_order": "none"}, "notes_on_the_results": {"notes": ["Electrons, whose edge lies at a point near k = (0.45, 0.04, 0): 120 mₑ in the ab plane and 110 along c, with a harmonic mean of 110. Their density-of-states mass, with all bands and valleys, is 57 mₑ. At the edge's own wavevector, the next band lies 0.02 eV higher. Among the states within 0.1 eV of the edge, that vertical distance falls to zero.", "HSE06 puts the conduction bottom at zone-boundary point k = (0.5, 0.5, 0), so the electrons' masses may differ from these.", "A check of the slopes at some points suggests that the interpolation makes the electrons about 8% too heavy."], "on_the_method": {"known_error": "We have no test on bands as narrow as its electrons' and holes', whose masses depend strongly on the functional, and whose real carriers often hop as small polarons."}}, "run_times": {"this_property": ["r²SCAN+rVV10 single point with band energies, 3 runs (12 atoms, 32 k-points): from 5 s (bands at 8 k-points) to 11 s (bands at 34 k-points) on 4 vCPUs, summing to 23 s.", "r²SCAN+rVV10 single point with band energies, 4 runs (12 atoms, 32 k-points): from 8 s (bands at 237 k-points) to 37 s (bands at 320 k-points) on 16 vCPUs (Intel Xeon), summing to 74 s.", "BoltzTraP2, band interpolation and Boltzmann transport (12 atoms, 20 bands, 499 irreducible k-points): 17 s on 4 vCPUs (AMD EPYC).", "Together these used 22 vCPU-minutes."]}}